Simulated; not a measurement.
{"formula": "ZnInGaO4", "space_group": "R3m", "property": "point defect", "of": {"defect": "Co on Zn's site"}, "method": {"name": "r²SCAN supercell at one k-point, searched from several starting structures in PBEsol, corrected for its size, and set against HSE06's band edges", "program": "VASP 6.6.1, with our DFT code for the band edges and the permittivity, and pydefect 0.10.1 for the correction", "known_error": "Twenty-nine levels of Ti to Cu, nearly all in tetrahedral semiconductors, were 0.2 eV from measured ones on average, but both in gaps of over 3.5 eV were 0.8 too high; formation energies were 0.5 eV off for Schottky and Frenkel pairs, nearly all in halides, and a like calculation of neutral oxygen vacancies was 0.8 eV off. This method failed a later check on 3d metals on a host atom's site, though it would have passed without the cases in Ge. It missed 8 of 35 measured levels, and we allowed at most a fifth. With each missed one put at a band edge, it was off by 19% of the gap on average, and a guess of mid-gap by 23%. That leaves out 10 more, which it hadn't been run for. Of the 19 in hosts other than Ge it missed 1, and was off by 10%, against that guess's 24%."}, "notes": ["Charges from +3 to −1 were calculated, in a supercell of 63 atoms whose images lie 9.9 Å apart. There, at one mean-value k-point, away from Γ, VASP relaxed 28 defect structures with PBEsol, and then, with r²SCAN, the best at each charge that the defect held. A relaxation stops, often at its first step in the second functional, once it is predicted to gain under 4 meV more in the first or 8 meV in the second, and that gain is counted. One that runs out of steps may have up to 50 meV left. The size correction (after Kumagai and Oba) uses a static permittivity of 9.4 to 13.0 by axis.", "Where Co has a partly filled d or f shell, its levels are less sure, since r²SCAN misplaces such a shell.", "The remaining notes are on the crystal's structure and ground state.", "The gap of an oxide of Zn, Cd, In or tetravalent Sn in r²SCAN is often half the real one."], "caution": "Some of these results are doubtful; see the notes after them.", "values": {"host_band_gap_eV": 3.01, "stable_charges": [2, 1, 0], "transition_levels": [{"charges": "+2/+1", "above_valence_band_eV": 0.79, "below_conduction_band_eV": 2.22}, {"charges": "+1/0", "above_valence_band_eV": 1.98, "below_conduction_band_eV": 1.03}], "formation_energy_with_fermi_level_at_valence_band_top_eV": {"+3": -2.34, "+2": -2.63, "+1": -1.83, "0": 0.15}, "formation_energy_with_fermi_level_in_mid_gap_eV": -0.33, "growth_for_these_energies": {"favours_the_defect": "most", "chemical_potentials_from_elements_at_0_K_eV": {"Co": 0.0, "Zn": -0.86}, "in_equilibrium_with": ["the phases into which the crystal would decompose, in its place", "elemental Co", "solid ZnO from the Materials Project", "solid ZnCo₂O₄ from the Materials Project"]}, "unpaired_electrons": {"+2": 5, "+1": 4, "0": 3}, "capture_of_a_carrier": {"charge_before": 0, "captures": "hole", "zero_phonon_line_eV": 1.98, "relaxation_energy_eV": 0.75, "mean_phonon_energy_meV": 61, "huang_rhys_factor": 12.2, "classical_barrier_to_nonradiative_capture_eV": 0.51, "emission_peak_if_radiative_eV": 1.23, "emission_width_at_300_K_eV": 0.55}}, "structure": {"cell": {"a": 3.311, "c": 25.764}, "sites": [["Zn", "3a", 0, 0, 0], ["In", "3a", 0, 0, 0.2157], ["Ga", "3a", 0, 0, 0.4316], ["O", "3a", 0, 0, 0.0977], ["O", "3a", 0, 0, 0.3553], ["O", "3a", 0, 0, 0.5074], ["O", "3a", 0, 0, 0.9235]], "relaxed_in": "r²SCAN", "starting_structure": "a calculated one from the Materials Project"}, "ground_state": {"method": "r²SCAN", "program": "our DFT code", "energy_above_hull_meV_per_atom": 22, "magnetic_order": "none"}, "notes_on_the_results": {"notes": ["Aligned by the mean electrostatic potential, HSE06's valence-band top lies 0.96 eV below r²SCAN's, and its conduction-band bottom 0.29 eV above r²SCAN's, whose gap is 1.76 eV with the supercell's settings. Unless it is said below, a deep level stays put while those edges move, so its depth changes by that edge's shift.", "With r²SCAN, VASP also ran the states that are stable or nearly so in a larger supercell, of 175 atoms whose images lie 12.8 Å apart, but at a charge of +3, a carrier that was held in the first cell didn't stay localised there. So they all keep the first cell's energies, of which that state's is less sure than usual.", "At a charge of +1, with four unpaired electrons and 78% of the atoms' spin on one Co, it has 4 O at 1.88 to 1.94 Å, where Zn had 4 O at 1.99 Å. At a charge of 0, with three unpaired electrons and 90% of the atoms' spin on one Co, it has 5 O at 1.99 to 2.35 Å, where Zn had 5 O at 1.97 to 2.52 Å. At a charge of +2, with five unpaired electrons and 66% of the atoms' spin on one Co, it has 4 O at 1.85 Å, where Zn had 4 O at 1.99 Å.", "These energies put the crystal 22 meV per atom above its competing phases of other formulas, which is within the functional's error, so it is taken as level with them, which narrows the chemical potentials' range or fixes them.", "At a charge of 0 the defect can capture a hole from the valence-band top, which frees 1.98 eV. The atoms then move, by 1.4 amu^½ Å in mass-weighted distance, and give 0.75 eV to phonons, so the emission peaks at 1.23 eV. Of that relaxation, 0.31 eV is the correction for the cell's size, mostly for the ions' polarisation beyond it. The motion and its forces are only those within the cell. By the forces that set off that motion, the phonons' mean energy is 61 meV, and so the Huang–Rhys factor is 12. That makes the band 0.51 eV wide at half its height in the cold, and 0.55 eV at 300 K. The two states' parabolas cross 0.51 eV up, which is the classical barrier to capture without light. Any error in HSE06's gap passes into these energies. Stiff modes rule the phonons' mean energy, so the Huang–Rhys factor is a lower bound. This isn't the light of a transition within Co's own d or f shells, which wasn't calculated. The hole is taken from its band's edge, though by this method it first traps itself in this crystal, by perhaps 0.25 eV, which would lower the zero-phonon line by as much. In our tests in GaN, this method's emission peaks were 0.15 to 0.9 eV too low.", "With the Fermi level at the valence-band top, the formation energy is 6.56 eV at a charge of −1. By these runs that charge is never stable, and in a larger cell the defect may not keep it.", "O₂ is taken as no richer than at 1000 K and 1 bar, and all else is at 0 K. With the Fermi level less than 1.83 eV above the valence-band top its energy is below zero, so it would form until it had pushed the Fermi level back.", "At a charge of +3, where it isn't stable, the last carriers may be the band's own, which only so small a cell holds near the defect. The size correction reaches 1.9 eV, so the energy at a charge of +3 is less sure. The level (+2/+1) lies inside r²SCAN's own valence band, and would leave the gap if it moved with that edge to HSE06's. Only the nearest neighbours are listed, so longer bonds may be left out. HSE06 often makes so wide a gap too narrow, by a few tenths of an eV or, in the widest, by over 2 eV, so levels may lie further from one edge or both than is given, and one just inside the true gap may be missed. The edges' error also passes into the formation energies of charged states, and of those with a shallow or localised carrier.", "The functionals r²SCAN and DD-RSH-CAM agree that this defect can turn positive (a donor level), but not on its charges: in r²SCAN it is stable at a charge of +2, +1 and 0; in DD-RSH-CAM at +3, +1 and 0. A level counts here however deep it is, and needn't dope the crystal. Further charges may be stable in DD-RSH-CAM. The defect has no settled list of charges in HSE06. The one level that can be compared is (+1/0): r²SCAN and DD-RSH-CAM put it 66% and 55% of the way up their gaps, and differ by 11% of the gap. Levels that aren't settled in HSE06 are left out of this comparison, and the functionals may differ more on those. These results aren't independent: each hybrid starts from r²SCAN's structures and spins and tries no other charge, and r²SCAN takes HSE06's band edges.", "Across a series of dopants on Zn's site in this crystal, r²SCAN, HSE06 and DD-RSH-CAM mostly agree on the trend of the levels that all three give as values. Among 15 dopants, 74 pairs of those levels have the same charges and lie at least 5% of the gap apart in some functional, and all three put 62 of these pairs in the same order. That leaves out any level that one of them doesn't settle, on which they may agree less. On whether a dopant can turn positive, negative, both or neither anywhere in the gap, they agree for 13 of the 15 whose stable charges all three give."]}, "run_times": {"this_property": ["Our DFT code, r²SCAN single point (7 atoms, 121 k-points): 4 s on 4 vCPUs (AMD EPYC).", "Our DFT code, HSE06 single point with band energies (7 atoms, 121 k-points, bands at 3 k-points): 31 s on 16 vCPUs (AMD EPYC).", "Our DFT code, r²SCAN single point with band energies (7 atoms, 432 k-points, bands at 4 k-points): 5 s on 4 vCPUs (AMD EPYC).", "Our DFT code, r²SCAN DFPT Γ-point phonons, permittivity and Born charges with their ground state (7 atoms, 256 k-points, further k-points of its own for the field's response): 15 s on 16 vCPUs (AMD EPYC).", "pydefect, finite-size charge corrections, 39 runs: 2 to 4 s each on 4 vCPUs, summing to 2.0 min.", "Its runs, timed or not, include those on the perfect crystal, and any on an element, but not those behind its hull of competing phases."]}}